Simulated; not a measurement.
{"step": "Ni(CH2CHCH2)(Cp)* → Ni(cyclo[CCHCHCHCH])(CH2CHCH2)* + H*", "covered_by": "I*, 6 in the cell, or 5.2 a nm²", "abbreviations": {"Cp": "cyclopentadienyl, C5H5"}, "face": "NiSi₂(111)", "about": "Part of a network of reactions for the thermal atomic layer deposition of NiSi2 on itself. The slab was cut from the crystal at rev-vdW-DF2's lattice (a = 5.437 Å), and is 10.9 Å thick, with its lowest 50% of atoms held and Si outermost. In rev-vdW-DF2 it had the lowest surface energy of 18 endings of 9 low-index faces that aren't polar, each in its smallest cell, at chemical potentials midway between those of the film's equilibria with its two neighbouring solids. In rev-vdW-DF2's tests of this slab with Cl, CO and an adatom, a finer k-mesh than the energies' moved an energy of adsorption by up to 0.02 eV (2.5%), a wider cell (where the site was the same) by 0.009 eV (1.1%), and more held layers by 0.01 eV (1.2%), where the percentages are of those energies' mean size.", "method": "Plane-wave PAW DFT in our DFT code. rev-vdW-DF2 made the structures and vibrations, from starts that learned potentials proposed, and r²SCAN+rVV10, optB88-vdW and RPBE are single points on those structures. optB88-vdW is close kin to rev-vdW-DF2, so their agreement shows little. RPBE has no dispersion, so it binds large fragments too weakly, to the slab and to each other. A star marks what is adsorbed. Energies are electronic, with no zero-point energy unless they say so. PET-MAD ran with D3 dispersion. The slab is Ni36Si72, with its lowest 54 atoms held, in a cell of 1.15 nm² by 30 Å, with a dipole correction. Its k-mesh is 2×2 shifted for structures and 3×3 shifted for energies, which are extrapolated from a Gaussian smearing of 0.2 eV. Each energy had a search for lower electronic states. rev-vdW-DF2's also tested for a magnet, and the other methods have spin only where it found one. In a bond or a structure the slab's atoms are marked (s) and the layer's (l), and z is from the slab's highest atom under the layer alone. Atoms count as bonded within 1.22 times the sum of their covalent radii plus 0.1 Å, and hollows of different stacking aren't told apart. Wavenumbers are with the slab held still, so by the reduced mass the stretch of a bond to one of its atoms is too low, by up to about half where that atom is much the lighter. The layer is held still too, so the stretch of a heavy atom's bond to one of its light atoms can be several times too low. The layer's copies are spectators, and whatever the equation names is added to them. Every structure has that same count, which stay whole on the slab but are arranged anew, and its energy is taken against the layer alone, as its own search arranged it, which needn't be the lowest way. What is added can squeeze the spectators into the rest of a small cell, which can cost more than on a wide face at this coverage. Only a metal atom that is added, bare or in a complex, may bond to spectators, and not if one of its ligands is their like. Any other bond to one counts as another species, and so as another step. Whether such a layer would form, or last at a process's temperature, isn't tested here. Each reactant and product is at its lowest found, in a cell of its own with the whole layer. But Ni(CH2CHCH2)(Cp)* was sought by landing the free molecule, so a lower form may lie behind a barrier. A path may pass through such a form, and the values still count from the given one.", "the_layer_alone_in_rev-vdW-DF2": {"copies_by_their_bonds": {"I to 1 Si": 6}}, "search": "The learned potential PET-MAD began 18 scans and 40 guesses with the bonds half made, tried tops in 80 further arrangements of the spectators, and refined the lowest. DFT tried 2 of its lowest paths, and a lower one may exist. Moves between sites, of the spectators too, are taken to be faster than the step.", "known_errors": ["Against 15 barriers of small molecules on Ru, Rh, Ir and NiAl, derived from measurements (three are those of functionals that match molecular beams, one of them RPBE), the mean absolute error was 0.41 eV (46% of the mean size) in rev-vdW-DF2, 0.50 (55%) in r²SCAN+rVV10, 0.35 (39%) in optB88-vdW and 0.16 (18%) in RPBE. On average rev-vdW-DF2 put the 7 from the gas 0.56 eV (77%) too low, the 5 splittings on the surface 0.29 eV (31%) too low and the 3 recombinations 0.28 eV (22%) too high. In rev-vdW-DF2, 29 differences between them of over 0.2 eV (0.87 on average) were 58% off, and 86% had the right sign. So rev-vdW-DF2 missed our pass mark (0.2 eV and 25%, with differences under 50% off and 85% right in sign). RPBE met it. Trends between faces are barely tested. No measured case had a halogen, a precursor or a large ligand, or was on Mo or a silicide.", "In all 26 whole reactions that were checked against tabulated enthalpies (of metal halides, carbonyls and RuO₄), all four methods put the way from the gaseous precursor to the film too far uphill, by a mean 1.6 to 1.9 eV a molecule (47% to 57% of the mean size). Their spread doesn't show this error, and how it's shared among the steps is unknown.", "That check is of clean faces. Among spectators only two values were checked, water's binding among O on Ru and CO's barrier to burning among O on Rh (with 0.44 of a layer, against the measured 0.5), and the mean absolute error was 0.18 eV (20% of the mean size) in rev-vdW-DF2, 0.33 (37%) in r²SCAN+rVV10, 0.18 (21%) in optB88-vdW and 0.27 (30%) in RPBE. These are too few for a pass.", "A lower arrangement may exist. A fragment that is no step's reactant has seldom had such a start.", "Of 161 random states and tops on covered faces, a search twice as long from another seed found one lower by over 0.1 eV for 29 (18%), by 1.12 eV at most, and only a higher one for 25. It found one for 1 of the 2 that had none.", "In 14 random cases with no spin in the narrower cells, VASP's r²SCAN+rVV10 gave the saddles' heights over their two ends within 0.008 eV of this program's on average (1.0% of their mean size), and 0.04 eV at worst."], "outcome": "The top is a saddle that was converged on DFT's forces, with a negative curvature along its mode. DFT relaxations from its two sides gave the structures before and after it. Those could stop at 0.05 eV/Å, so either may be a shelf and no true minimum. It's the highest point of a path of several stages, not all of which DFT followed.", "top_above_the_reactants_eV": {"covered": {"rev-vdW-DF2": 2.1, "r²SCAN+rVV10": 2.23, "optB88-vdW": 2.25, "RPBE": 3.27, "range": "1.17 eV, 48% of their mean size (0.15 eV without RPBE)"}}, "top_above_the_free_molecule_eV": {"covered": {"rev-vdW-DF2": 1.08, "r²SCAN+rVV10": 1.09, "optB88-vdW": 1.06, "RPBE": 3.68, "range": "2.62 eV, 152% of their mean size (0.03 eV without RPBE)", "signs": "agree"}, "clean": {"rev-vdW-DF2": -0.73, "r²SCAN+rVV10": -0.84, "optB88-vdW": -0.82, "RPBE": 0.73}}, "rise_of_the_top_from_the_clean_face_eV": {"rev-vdW-DF2": 1.82, "r²SCAN+rVV10": 1.93, "optB88-vdW": 1.88, "RPBE": 2.95, "range": "1.13 eV, 53% of their mean size (0.11 eV without RPBE)", "signs": "agree"}, "rates": {"about": "By transition-state theory, at kT/h over the highest in free energy of the top and the two sides, with no tunnelling, diffusion or count of equivalent paths. Where two fragments meet, a constant is per site, and is to be multiplied by both coverages. The adsorbate's atoms vibrate harmonically on a rigid slab, with imaginary modes and those under 50 cm⁻¹ raised to that, which understates the entropy of what is loosely bound. They leave out the layer's own vibrations and the entropy of its arrangements. The products apart have no energy here, so no rise to them is counted.", "°C": [200, 300, 400], "forward": {"rev-vdW-DF2_zero_point_change_to_the_top_eV": -0.22, "rev-vdW-DF2_prefactor_over_the_top_at_300_°C_per_s": "7.6e+11", "log10_rate_constant_per_s": {"rev-vdW-DF2": [-8.2, -4.6, -2.1], "r²SCAN+rVV10": [-9.6, -5.8, -3.1], "optB88-vdW": [-9.8, -6.0, -3.3], "RPBE": [-20.7, -15.0, -10.9], "range": [12.5, 10.4, 8.8], "range_without_RPBE": [1.6, 1.4, 1.2]}}, "from_the_gas": {"about": "Of an ideal gas that is trapped at every collision, and then either leaves or takes this step, on 15 sites a nm². It assumes a free way to where the path begins, which may be a ready hole in the layer, so the real chance may be orders of magnitude lower.", "collisions_per_site_and_s_at_10_Pa": [6300.0, 5700.0, 5300.0], "log10_chance_per_collision_if_the_way_in_is_free": {"rev-vdW-DF2": [-16.7, -14.8, -13.4], "r²SCAN+rVV10": [-16.8, -14.8, -13.5], "optB88-vdW": [-16.4, -14.6, -13.2], "RPBE": [-44.3, -37.6, -32.8], "range": [27.9, 23.0, 19.6], "range_without_RPBE": [0.4, 0.2, 0.3]}}}, "in_rev-vdW-DF2": {"apart": {"Ni(CH2CHCH2)(Cp)*": "C to 1 Si; Ni to a spectator's I"}, "along_the_path": {"before": {"eV_against_the_top_on_the_structures_mesh": -1.24, "parting_C12–H13_Å": 1.11, "bonded": "Ni to 1 Ni and 2 Si; C to 1 Si (×2)"}, "top": {"eV_against_the_top_on_the_structures_mesh": 0.0, "parting_C12–H13_Å": 1.63, "bonded": "Ni to 1 Ni and 2 Si; C to 1 Si (×2); H to 1 Ni and 1 Si"}, "after": {"eV_against_the_top_on_the_structures_mesh": -0.44, "parting_C12–H13_Å": 2.4, "bonded": "Ni to 1 Ni and 2 Si; C to 1 Si (×2); H to 1 Ni and 1 Si"}}, "at_the_top": {"bonds_to_the_slab_Å": {"Ni1–Si(s)": [2.23, 2.26], "Ni1–Ni(s)": [2.63], "C7–Si(s)": [1.92], "C12–Si(s)": [1.86], "H13–Ni(s)": [1.81], "H13–Si(s)": [1.85]}, "own_bonds_Å": {"Ni1–C2": 2.01, "Ni1–C5": 2.19, "C2–C5": 1.41, "C5–C7": 1.5, "Ni1–C10": 2.12, "C10–C12": 1.47, "C12–C14": 1.42, "C14–C16": 1.4, "C10–C18": 1.42, "C16–C18": 1.4}, "bader_charge_e": -1.54, "bader_charges_e": {"Ni1": 0.06, "C2": -0.13, "C5": -0.1, "C7": -0.63, "C10": -0.17, "C12": -0.75, "C14": -0.04, "C16": -0.04, "C18": -0.04}, "work_function_eV": {"the_layer_alone": 5.11, "with_it": 4.65}, "wavenumbers_cm-1": "1163i 96 105 116 144 181 192 202 210 229 244 253 299 301 394 430 544 552 594 692 704 719 755 778 809 830 859 882 889 897 950 969 1036 1039 1054 1091 1116 1134 1167 1180 1229 1242 1319 1346 1375 1396 1431 1463 2900 2914 2996 3011 3024 3102 3114 3121 3215", "to_the_nearest_spectators_Å": ["H11–I(l) 2.49", "H15–I(l) 2.54", "H8–I(l) 2.68"], "structure_Å": "Ni1 0.00 0.00 1.58; C2 0.80 0.93 3.16; H3 0.44 0.36 4.02; H4 0.52 1.99 3.15; C5 1.94 0.49 2.47; H6 2.34 -0.49 2.76; C7 2.97 1.38 1.86; H8 2.80 2.43 2.13; H9 3.96 1.09 2.26; C10 -1.21 -1.39 2.62; H11 -0.14 -1.67 2.50; C12 -2.25 -2.01 1.79; H13 -2.12 -3.37 0.91; C14 -3.35 -2.23 2.67; H15 -4.32 -2.56 2.34; C16 -3.02 -1.84 3.97; H17 -3.67 -1.89 4.83; C18 -1.70 -1.34 3.95; H19 -1.14 -1.01 4.82; Ni(s) -0.51 -0.79 -0.88; Si(s) -0.48 1.45 -0.04; Si(s) 1.42 -1.19 0.28; Si(s) 3.24 1.39 -0.04; Si(s) -2.43 -1.82 -0.05; Ni(s) -2.39 -4.12 -0.72; I(l) 1.57 -3.28 1.69; I(l) -6.77 -1.89 2.54; I(l) 1.39 4.67 2.54"}}, "notes": ["Ni(CH2CHCH2)(Cp)* is bound differently on the clean face (Ni to 1 Si; C to 1 Si), so the two faces' values are of unlike states.", "In RPBE the reactant lies above the free molecule at this structure, so barriers and rates from that state mean little there."], "notes_on_the_results": {"doubts": ["The top, with the layer, moves an atom of the slab by about 0.83 Å, so it doesn't simply lie on the face as that was cut."]}, "run_times": ["a search for a fragment's layers with the learned potential PET-MAD (119 atoms): 1,634 s on 16 vCPUs (AMD EPYC).", "anneals by molecular dynamics, and relaxations with a learned potential, and not DFT (114 atoms): 97 s on one shared H100.", "relaxations with a learned potential, and not DFT (114 atoms): 1 s on one shared H100.", "rev-vdW-DF2 relaxation of a slab in our DFT code, 5 runs (114 atoms): 87 to 265 s each on 16 vCPUs (AMD EPYC).", "rev-vdW-DF2 single point on a slab in our DFT code, with a search for lower electronic states, 4 runs (114 to 133 atoms): 47 to 490 s each on 16 vCPUs (AMD EPYC).", "a search for a fragment's poses with the learned potential PET-MAD (127 atoms): 819 s on 16 vCPUs (AMD EPYC).", "a search for a step's saddles with the learned potential PET-MAD, 2 runs (127 to 133 atoms): 4,008 to 5,300 s each on 16 vCPUs (AMD EPYC).", "a search for a fragment's poses among spectators with the learned potential PET-MAD (133 atoms): 1,433 s on 16 vCPUs (AMD EPYC).", "rev-vdW-DF2 search for a saddle and its ends in our DFT code, with the learned potential PET-MAD choosing the steps (133 atoms): 1,193 s on 16 vCPUs (AMD EPYC).", "r²SCAN+rVV10 single point on a slab in our DFT code, with a search for lower electronic states, 2 runs (114 to 133 atoms): 189 to 243 s each on 16 vCPUs (AMD EPYC).", "optB88-vdW single point on a slab in our DFT code, with a search for lower electronic states, 2 runs (114 to 133 atoms): 82 to 95 s each on 16 vCPUs (AMD EPYC).", "RPBE single point on a slab in our DFT code, with a search for lower electronic states, 2 runs (114 to 133 atoms): 74 to 90 s each on 16 vCPUs (AMD EPYC).", "rev-vdW-DF2 force constants of an adsorbate by finite differences in our DFT code, 4 runs (133 atoms): 575 to 694 s each on 16 vCPUs (AMD EPYC)."]}